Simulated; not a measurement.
{"formula": "VS2", "space_group": "P6_3/mmc", "property": "magnetic ground state among collinear orders", "method": {"name": "r²SCAN+rVV10", "program": "dft", "known_error": "On insulators without a U in our tests, it told rightly whether a magnet has a net moment or is an antiferromagnet in 124 of 135, missed measured ordered moments by 0.4 μB on average, and gave an order to 9 of 22 that really have none. Its competing phases and elements may have used any of our builds. Put on one zero, their energies agreed within 0.13 meV per atom in nine of ten, but about one magnetic run in fifty ended in another state."}, "notes": ["The moments are spins alone, and a site's is that within a sphere whose radius is about 0.4 of its atom's shortest bond."], "caution": "Some of these results are doubtful; see the notes after them.", "values": {"magnetic_order": "antiferromagnetic", "kind_of_order_is_decided_in_this_method": true, "net_moment_μB_per_formula_unit": 0.0, "site_moments_μB": {"V": [1.04, -1.04], "S": [0.1, -0.1]}, "list_of_orders": [{"order": "the ground state's order (spins opposed in none of the V–V pairs at 3.25 Å and all at 6.42 Å)", "energy_meV_per_magnetic_atom": -1.3}, {"order": "spins opposed in none of the V–V pairs at 3.25 Å and half at 6.42 Å", "energy_meV_per_magnetic_atom": -0.6}, {"order": "parallel spins", "energy_meV_per_magnetic_atom": 0}, {"order": "spins opposed in 1/3 of the V–V pairs at 3.25 Å and none at 6.42 Å", "energy_meV_per_magnetic_atom": 44}]}, "structure": {"cell": {"a": 3.247, "c": 12.808}, "sites": [["V", "2a", 0, 0, 0], ["S", "4f", "1/3", "2/3", 0.1113]], "relaxed_in": "r²SCAN+rVV10", "starting_structure": "a calculated one from the Alexandria database"}, "ground_state": {"method": "r²SCAN+rVV10", "program": "dft", "energy_above_hull_meV_per_atom": 56}, "notes_on_the_results": {"notes": ["By their coarse meshes of k-points, the list's energies can be several meV off.", "Another structure of this formula, one from the Materials Project in space group P6_3/mmc too but with its atoms arranged differently, lies 42 meV per atom below the crystal.", "Spins are parallel out to 5.62 Å, and opposed in all of the V–V pairs at 6.40 Å and in none at 6.49 Å. The spins form alternating (001) layers, 6.4 Å apart.", "This is the lowest state found from 15 collinear starts. The list's distances and energies, per V, are from rougher runs with fewer k-points, on the structure relaxed from parallel spins. With the two compared states relaxed and with the full k-points, this state lies 1.4 meV per V below parallel spins. The list leaves out further states, from +51 up.", "Calculated moments can open a gap as narrow as this crystal's in one that is really a metal, as r²SCAN's do in TaSe₂, though a real gap may also be wider."]}}